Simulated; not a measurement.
{"formula": "BiNbO4", "space_group": "Cmc2_1", "property": "surface energy and band edges", "of": {"face": "(0 1 0)", "termination": "O, with Bi at 0.11 Å beneath it as cut"}, "method": {"name": "r²SCAN on a slab, with HSE06 for the band edges that are marked so", "program": "dft", "known_error": "In our tests on ten faces, ionisation energies were on average 0.4 eV off in HSE06 and 0.8 in r²SCAN, and up to 1.1 and 1.7 too low (MgO), and seven faces' affinities 0.3 and 0.4 eV off on average, and up to 0.9 and 1.2; the surface energy is untested."}, "notes": ["The cut breaks 18.1 Bi–O (2.26 to 2.27 Å) bonds per nm², for the two new faces together.", "The slab is bare and stoichiometric. A learned potential (PET-OMat) chose its cut and starting positions, from which r²SCAN relaxed it, with its middle held. A reconstruction may have been missed.", "The remaining notes are on the crystal's structure and ground state.", "With spin–orbit coupling a gap in r²SCAN is usually too narrow, so it needn't be nearer the real one than the gap without."], "caution": "Some of these results are doubtful; see the notes after them.", "structure": {"cell": {"a": 3.915, "b": 15.102, "c": 5.645}, "sites": [["Bi", "4a", 0, 0.1923, 0], ["Nb", "4a", 0, 0.4178, 0.0448], ["O", "4a", 0, 0.0933, 0.5827], ["O", "4a", 0, 0.3008, 0.2763], ["O", "4a", 0, 0.3242, 0.8064], ["O", "4a", 0, 0.4804, 0.3631]], "relaxed_in": "r²SCAN", "starting_structure": "a calculated one from the Open Quantum Materials Database", "slab": {"atoms": 36, "thickness_A": 22.7, "surface_cell": {"a": 3.91, "b": 5.65, "gamma": 90.0}}}, "values": {"surface_energy_J_per_m2": 0.72, "ionisation_energy_eV": 6.75, "electron_affinity_eV": 3.99, "ionisation_energy_hse06_eV": 7.4, "electron_affinity_hse06_eV": 3.77, "gap_at_face_eV": 2.76, "tensile_surface_stress_averaged_over_directions_N_per_m": -2.9, "outer_atoms_move_out_from_slab_middle_A": {"O": -0.14}}, "ground_state": {"method": "r²SCAN", "program": "dft", "energy_above_hull_meV_per_atom": 25, "magnetic_order": "none"}, "notes_on_the_results": {"notes": ["Relaxing moves Bi atoms by up to 1.0 Å, so the values are of a face that has rearranged, and may no longer end as it was cut.", "The values leave out spin–orbit coupling, which takes the crystal's gap from 2.76 to 2.61 eV, and can move both band edges.", "The remaining notes are on the crystal's structure and ground state.", "The crystal lies 25 meV per atom above another structure of this formula, a measured one (COD 1532718) in space group Pnna.", "Without spin–orbit coupling, a wide gap in r²SCAN of an oxide of Bi is typically within about 10% of the measured edge of absorption."]}, "run_times": {"this_property": ["The learned potential PET-OMat, first guess at the structure, which DFT may not use (12 atoms): 10 s on 4 vCPUs (AMD EPYC).", "The learned potential PET-OMat, screening and relaxations of candidate slabs, 3 runs (at most 128 atoms): from 1.7 min (1 face) to 7.9 min (14 faces) on 16 vCPUs (AMD EPYC), summing to 12 min.", "r²SCAN relaxation in a fixed cell, 6 runs (cell with vacuum): from 26 s (24 atoms, 15 k-points, 14 steps) to 4.7 min (108 atoms, 6 k-points, 23 steps) on 16 vCPUs (AMD EPYC), summing to 8.4 min.", "r²SCAN single point, 6 runs: from 16 s (12 atoms, 84 k-points) to 37 s (24 atoms, 24 k-points, cell with vacuum) on 4 vCPUs (AMD EPYC), summing to 2.4 min.", "r²SCAN single point, 5 runs (cell with vacuum): from 20 s (36 atoms, 12 k-points) to 70 s (108 atoms, 8 k-points) on 16 vCPUs (AMD EPYC), summing to 3.0 min.", "r²SCAN single point with band energies, 3 runs (cell with vacuum): from 29 s (36 atoms, 24 k-points, bands at 33 k-points) to 2.0 min (108 atoms, 8 k-points, bands at 18 k-points) on 16 vCPUs (AMD EPYC), summing to 3.4 min.", "r²SCAN single point with band energies (12 atoms, 48 k-points, bands at 1 k-point): 10 s on 4 vCPUs (AMD EPYC).", "HSE06 single point with band energies (12 atoms, 48 k-points, bands at 4 k-points): 26 s on 16 vCPUs (AMD EPYC).", "HSE06 single point, 2 runs (cell with vacuum): 2.6 min (24 atoms, 12 k-points) and 6.2 min (36 atoms, 6 k-points) on 16 vCPUs (AMD EPYC).", "Together these used 9.9 vCPU-hours.", "These runs were for 3 cuts of its faces together."]}}